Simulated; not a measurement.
{"formula": "Sr3Ta4O12F2", "space_group": "R-3m", "property": "infrared spectrum", "method": {"name": "r²SCAN, from the harmonic vibrations at Γ and the Born charges", "program": "dft", "known_error": "In our tests of r²SCAN on 200 measured infrared and Raman lines of 41 crystals, half of the frequencies were within 1.6% and nine in ten within 7%, soft ones worst, but no intensity was compared with a measurement."}, "notes": ["By symmetry, the optical modes are 5A1g + 7Eg, seen in Raman spectra alone; 9A2u + 13Eu, seen in infrared spectra alone; and 4A1u + 2A2g, seen in neither.", "Only a few kinds of bond are examined in naming a mode's motion, so it may also stretch others.", "The lines are at their harmonic, transverse frequencies, and a negative one is imaginary. Stability away from Γ wasn't calculated. Intensities are areas, averaged over directions and for a mole of the formula as it's written. A relative one has the largest as 100, and is null where symmetry forbids the line. Brackets give the direction of the field that is absorbed. Only the main shares of the kinetic energy are given.", "The values leave out spin–orbit coupling.", "The remaining notes are on the crystal's structure and ground state.", "In a wide-gap oxide of Ti, V, Nb, Ta, Mo or W, the gap in r²SCAN is typically 0 to 15% below the measured edge of absorption, by our tests."], "caution": "Some of these results are doubtful; see the notes after them.", "values": {"infrared_active_lines": 22, "strongest_line_cm-1": 310, "its_intensity_km_per_mol": 7565, "total_intensity_km_per_mol": 32337, "highest_polar_longitudinal_frequency_cm-1": 755, "lines": [{"frequency_cm-1": -20, "symmetry": "A1u", "relative_intensity": null, "raman_active": false, "kinetic_energy": "Ta 96%"}, {"frequency_cm-1": 27, "symmetry": "Eu (⊥ c)", "relative_intensity": 36, "raman_active": false, "kinetic_energy": "Ta 58%, Sr 28%"}, {"frequency_cm-1": 56, "symmetry": "Eu (⊥ c)", "relative_intensity": 0, "raman_active": false, "kinetic_energy": "Ta 49%, Sr 44%"}, {"frequency_cm-1": 89, "symmetry": "Eu (⊥ c)", "relative_intensity": 9, "raman_active": false, "kinetic_energy": "Ta 52%, Sr 43%"}, {"frequency_cm-1": 91, "symmetry": "A2u (∥ c)", "relative_intensity": 6, "raman_active": false, "kinetic_energy": "Ta 48%, Sr 36%"}, {"frequency_cm-1": 91, "symmetry": "A1u", "relative_intensity": null, "raman_active": false, "kinetic_energy": "Sr 96%"}, {"frequency_cm-1": 113, "symmetry": "Eu (⊥ c)", "relative_intensity": 3, "raman_active": false, "kinetic_energy": "Sr 65%, Ta 23%"}, {"frequency_cm-1": 125, "symmetry": "A2u (∥ c)", "relative_intensity": 1, "raman_active": false, "kinetic_energy": "F 48%, Sr 45%"}, {"frequency_cm-1": 132, "symmetry": "Eu (⊥ c)", "relative_intensity": 70, "raman_active": false, "kinetic_energy": "Sr 40%, O 38%, Ta 21%"}, {"frequency_cm-1": 160, "symmetry": "A2u (∥ c)", "relative_intensity": 35, "raman_active": false, "kinetic_energy": "O 44%, Ta 28%, Sr 26%"}, {"frequency_cm-1": 167, "symmetry": "Eu (⊥ c)", "relative_intensity": 7, "raman_active": false, "kinetic_energy": "Ta 39%, O 32%, Sr 29%"}, {"frequency_cm-1": 217, "symmetry": "A1g", "relative_intensity": null, "raman_active": true, "kinetic_energy": "F 99%"}, {"frequency_cm-1": 231, "symmetry": "Eu (⊥ c)", "relative_intensity": 0, "raman_active": false, "kinetic_energy": "O 96%"}, {"frequency_cm-1": 249, "symmetry": "A1u", "relative_intensity": null, "raman_active": false, "kinetic_energy": "O 99%"}, {"frequency_cm-1": 257, "symmetry": "Eg", "relative_intensity": null, "raman_active": true, "kinetic_energy": "O 100%"}, {"frequency_cm-1": 261, "symmetry": "A2g", "relative_intensity": null, "raman_active": false, "kinetic_energy": "O 100%"}, {"frequency_cm-1": 271, "symmetry": "A2u (∥ c)", "relative_intensity": 5, "raman_active": false, "kinetic_energy": "Ta 93%"}, {"frequency_cm-1": 286, "symmetry": "Eu (⊥ c)", "relative_intensity": 19, "raman_active": false, "kinetic_energy": "O 82%, Ta 16%"}, {"frequency_cm-1": 299, "symmetry": "A2u (∥ c)", "relative_intensity": 9, "raman_active": false, "kinetic_energy": "Sr 56%, F 23%"}, {"frequency_cm-1": 304, "symmetry": "A2u (∥ c)", "relative_intensity": 26, "raman_active": false, "kinetic_energy": "O 42%, Ta 37%"}, {"frequency_cm-1": 310, "symmetry": "Eu (⊥ c)", "relative_intensity": 100, "raman_active": false, "kinetic_energy": "O 56%, Ta 40%", "motion": "stretches Ta–O"}, {"frequency_cm-1": 321, "symmetry": "Eg", "relative_intensity": null, "raman_active": true, "kinetic_energy": "O 100%"}, {"frequency_cm-1": 321, "symmetry": "A1g", "relative_intensity": null, "raman_active": true, "kinetic_energy": "O 100%"}, {"frequency_cm-1": 347, "symmetry": "A2u (∥ c)", "relative_intensity": 20, "raman_active": false, "kinetic_energy": "O 86%"}, {"frequency_cm-1": 353, "symmetry": "Eg", "relative_intensity": null, "raman_active": true, "kinetic_energy": "O 100%"}, {"frequency_cm-1": 358, "symmetry": "Eu (⊥ c)", "relative_intensity": 1, "raman_active": false, "kinetic_energy": "F 75%, Sr 23%"}, {"frequency_cm-1": 365, "symmetry": "Eg", "relative_intensity": null, "raman_active": true, "kinetic_energy": "F 92%"}, {"frequency_cm-1": 401, "symmetry": "A2u (∥ c)", "relative_intensity": 0, "raman_active": false, "kinetic_energy": "O 98%"}, {"frequency_cm-1": 404, "symmetry": "Eu (⊥ c)", "relative_intensity": 0, "raman_active": false, "kinetic_energy": "O 65%, Ta 33%"}, {"frequency_cm-1": 456, "symmetry": "A1g", "relative_intensity": null, "raman_active": true, "kinetic_energy": "O 99%"}, {"frequency_cm-1": 469, "symmetry": "Eg", "relative_intensity": null, "raman_active": true, "kinetic_energy": "O 93%"}, {"frequency_cm-1": 491, "symmetry": "A1u", "relative_intensity": null, "raman_active": false, "kinetic_energy": "O 100%", "motion": "stretches Ta–O"}, {"frequency_cm-1": 509, "symmetry": "Eu (⊥ c)", "relative_intensity": 47, "raman_active": false, "kinetic_energy": "O 95%", "motion": "stretches Ta–O"}, {"frequency_cm-1": 517, "symmetry": "A1g", "relative_intensity": null, "raman_active": true, "kinetic_energy": "O 100%"}, {"frequency_cm-1": 525, "symmetry": "A2u (∥ c)", "relative_intensity": 27, "raman_active": false, "kinetic_energy": "O 94%", "motion": "stretches Ta–O"}, {"frequency_cm-1": 581, "symmetry": "Eu (⊥ c)", "relative_intensity": 6, "raman_active": false, "kinetic_energy": "O 99%", "motion": "stretches Ta–O"}, {"frequency_cm-1": 601, "symmetry": "A2g", "relative_intensity": null, "raman_active": false, "kinetic_energy": "O 100%", "motion": "stretches Ta–O"}, {"frequency_cm-1": 637, "symmetry": "Eg", "relative_intensity": null, "raman_active": true, "kinetic_energy": "O 100%", "motion": "stretches Ta–O"}, {"frequency_cm-1": 877, "symmetry": "Eg", "relative_intensity": null, "raman_active": true, "kinetic_energy": "O 100%", "motion": "stretches Ta–O"}, {"frequency_cm-1": 888, "symmetry": "A1g", "relative_intensity": null, "raman_active": true, "kinetic_energy": "O 100%", "motion": "stretches Ta–O"}]}, "structure": {"cell": {"a": 7.529, "c": 18.01}, "sites": [["Sr", "9d", 0.5, 0, 0.5], ["Ta", "3b", 0, 0, 0.5], ["Ta", "9e", 0.5, 0, 0], ["O", "18h", 0.121, 0.879, 0.6892], ["O", "18h", 0.1277, 0.8723, 0.4404], ["F", "6c", 0, 0, 0.1238]], "relaxed_in": "r²SCAN", "starting_structure": "a calculated one from the Materials Project"}, "ground_state": {"method": "r²SCAN", "program": "dft", "energy_above_hull_meV_per_atom": 23, "magnetic_order": "none"}, "notes_on_the_results": {"notes": ["The Born charges, as means over directions and each element's atoms, are 2.49 for Sr, 7.61 for Ta, −2.95 for O and −1.27 for F. A line's dipole needn't follow from the mean Born charges, since their principal values run from 6.32 to 9.89 for Ta, from −5.94 to −1.20 for O and from −1.48 to −0.85 for F.", "The polar mode at 27 cm⁻¹ is so soft that a small error in the forces would move it far.", "The lowest vibration at Γ, at 20i cm⁻¹, is too near zero to tell whether the crystal would distort."]}, "run_times": {"this_property": ["r²SCAN DFPT Γ-point phonons, permittivity and Born charges with their ground state (21 atoms, 3×3×3 k-mesh, further k-points of its own for the field's response): 74 s on 4 vCPUs (AMD EPYC)."]}}